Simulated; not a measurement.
{"formula": "VSi2", "space_group": "P6_422", "property": "magnetic order and moments", "units": {"net spin moment": "μB per formula unit", "spin moment of V": "μB"}, "notes": ["An atom's calculated moment is the spin within a sphere whose radius is about 0.4 of its shortest bond. That isn't what is measured: in an ionic crystal it leaves out part of the ion's spin, a tenth in one test. So no difference from a measured moment is worked out.", "The measured volume is a single paper's, mostly at room temperature, and other papers' can differ from it by 1 or 2%.", "A hybrid's magnetic order is among a few collinear orders from r²SCAN's search.", "A ground state's net spin moment is of the spins alone.", "A ground state's spin moment of V is of the spin within an atomic sphere.", "A ground state's magnetic order is among collinear orders.", "The starting structure is a measured one from the Crystallography Open Database, with 9 atoms in the primitive cell.", "Each ground state has the lowest of a few collinear magnetic orders, which needn't be the real crystal's.", "A method without structure_from relaxed the crystal itself. Its time sums all of its runs on this crystal, with any search of magnetic orders. A method with structure_from starts from that ground state, whose runs its time leaves out, and so does one with relaxed_again_from, which then relaxes the crystal by its own method. Runs on elements and free atoms, which many crystals share, are mostly left out too. Machines differ, so like runs' times can differ severalfold. K-points are counted before symmetry."], "calculated": {"the local density approximation": [{"method": "LDA", "program": "our DFT code", "values": {"magnetic order": "none", "net spin moment": 0.0, "spin moment of V": 0.0}, "volume_above_measured_percent": -5.0, "vCPU_hours": 0.53, "longest_run": "Our DFT code, LDA relaxation (9 atoms, 968 k-points, 4 steps): 1.8 min on 4 vCPUs (Intel Xeon)"}], "GGAs": [{"method": "AM05", "program": "VASP 6.6.1", "values": {"magnetic order": "none", "net spin moment": 0.0, "spin moment of V": 0.0}, "volume_above_measured_percent": -3.6}, {"method": "BLYP", "program": "our DFT code", "values": {"magnetic order": "none", "net spin moment": 0.0, "spin moment of V": 0.0}, "volume_above_measured_percent": 4.5, "vCPU_hours": 0.36, "longest_run": "Our DFT code, BLYP single point (18 atoms, 192 k-points, spin-polarised, light settings): 33 s on 4 vCPUs (AMD EPYC)"}, {"method": "PBE", "program": "VASP 6.6.1", "values": {"magnetic order": "none", "net spin moment": 0.0, "spin moment of V": 0.0}, "volume_above_measured_percent": -0.4}, {"method": "PBE", "program": "our DFT code", "values": {"magnetic order": "none", "net spin moment": 0.0, "spin moment of V": 0.0}, "volume_above_measured_percent": -0.4, "vCPU_hours": 0.5, "longest_run": "Our DFT code, PBE relaxation (9 atoms, 968 k-points, 4 steps): 1.8 min on 4 vCPUs (Intel Xeon)"}, {"method": "PBEsol", "program": "our DFT code", "values": {"magnetic order": "none", "net spin moment": 0.0, "spin moment of V": 0.0}, "volume_above_measured_percent": -3.0, "vCPU_hours": 0.53, "longest_run": "Our DFT code, PBEsol relaxation (9 atoms, 968 k-points, 4 steps): 1.7 min on 4 vCPUs (Intel Xeon)"}, {"method": "PBEsol", "program": "VASP 6.6.1", "values": {"magnetic order": "none", "net spin moment": 0.0, "spin moment of V": 0.0}, "volume_above_measured_percent": -2.9}, {"method": "revPBE", "program": "our DFT code", "values": {"magnetic order": "none", "net spin moment": 0.0, "spin moment of V": 0.0}, "volume_above_measured_percent": 0.8, "vCPU_hours": 0.52, "longest_run": "Our DFT code, revPBE relaxation (9 atoms, 968 k-points, 4 steps): 90 s on 4 vCPUs (Intel Xeon)"}, {"method": "RPBE", "program": "our DFT code", "values": {"magnetic order": "none", "net spin moment": 0.0, "spin moment of V": 0.0}, "volume_above_measured_percent": 1.3, "vCPU_hours": 0.54, "longest_run": "Our DFT code, RPBE relaxation (9 atoms, 968 k-points, 4 steps): 1.8 min on 4 vCPUs (Intel Xeon)"}], "GGAs with dispersion forces": [{"method": "BEEF-vdW", "program": "VASP 6.6.1", "values": {"magnetic order": "none", "net spin moment": 0.0, "spin moment of V": 0.0}, "volume_above_measured_percent": -1.1}, {"method": "optB86b-vdW", "program": "VASP 6.6.1", "values": {"magnetic order": "none", "net spin moment": 0.0, "spin moment of V": 0.0}, "volume_above_measured_percent": -1.0}, {"method": "optB88-vdW", "program": "VASP 6.6.1", "values": {"magnetic order": "none", "net spin moment": 0.0, "spin moment of V": 0.0}, "volume_above_measured_percent": 0.7}, {"method": "PBE+D3", "program": "our DFT code", "values": {"magnetic order": "none", "net spin moment": 0.0, "spin moment of V": 0.0}, "volume_above_measured_percent": -4.5, "vCPU_hours": 0.48, "longest_run": "Our DFT code, PBE+D3 relaxation (9 atoms, 968 k-points, 4 steps): 81 s on 4 vCPUs (Intel Xeon)"}, {"method": "rev-vdW-DF2", "program": "VASP 6.6.1", "values": {"magnetic order": "none", "net spin moment": 0.0, "spin moment of V": 0.0}, "volume_above_measured_percent": -0.9}, {"method": "revPBE+D3", "program": "our DFT code", "values": {"magnetic order": "none", "net spin moment": 0.0, "spin moment of V": 0.0}, "volume_above_measured_percent": -7.0, "vCPU_hours": 0.49, "longest_run": "Our DFT code, revPBE+D3 relaxation (9 atoms, 968 k-points, 4 steps): 1.7 min on 4 vCPUs (Intel Xeon)"}, {"method": "rVV10", "program": "VASP 6.6.1", "values": {"magnetic order": "none", "net spin moment": 0.0, "spin moment of V": 0.0}, "volume_above_measured_percent": 0.2}, {"method": "vdW-DF-cx", "program": "VASP 6.6.1", "values": {"magnetic order": "none", "net spin moment": 0.0, "spin moment of V": 0.0}, "volume_above_measured_percent": -1.8}, {"method": "vdW-DF2", "program": "VASP 6.6.1", "values": {"magnetic order": "none", "net spin moment": 0.0, "spin moment of V": 0.0}, "volume_above_measured_percent": 5.1}, {"method": "vdW-DF3-opt2", "program": "VASP 6.6.1", "values": {"magnetic order": "none", "net spin moment": 0.0, "spin moment of V": 0.0}, "volume_above_measured_percent": -1.2}], "meta-GGAs": [{"method": "LAK", "program": "VASP 6.6.1", "values": {"magnetic order": "ferromagnetic", "net spin moment": 0.28, "spin moment of V": 0.27}, "volume_above_measured_percent": -1.4}, {"method": "MS2", "program": "VASP 6.6.1", "values": {"magnetic order": "none", "net spin moment": 0.0, "spin moment of V": 0.0}, "volume_above_measured_percent": -2.6}, {"method": "OFR2", "program": "VASP 6.6.1", "values": {"magnetic order": "none", "net spin moment": 0.0, "spin moment of V": 0.0}, "volume_above_measured_percent": -2.8}, {"method": "revTPSS", "program": "VASP 6.6.1", "values": {"magnetic order": "none", "net spin moment": 0.0, "spin moment of V": 0.0}, "volume_above_measured_percent": -3.2}, {"method": "r²SCAN", "program": "our DFT code", "qualified_as": {"magnetic order": "undecided"}, "notes": ["In our tests r²SCAN made most magnetic metals' net moments too large, a few by over half. A weak moment can be several times too large, and even a large one may not be real."], "values": {"magnetic order": "ferromagnetic", "net spin moment": 0.19, "spin moment of V": 0.18}, "volume_above_measured_percent": -2.6, "vCPU_hours": 1.1, "longest_run": "Our DFT code, r²SCAN single point (9 atoms, 968 k-points, spin-polarised): 83 s on 4 vCPUs (Intel Xeon)"}, {"method": "r²SCAN", "program": "VASP 6.6.1", "qualified_as": {"magnetic order": "undecided"}, "notes": ["In our tests r²SCAN made most magnetic metals' net moments too large, a few by over half. A weak moment can be several times too large, and even a large one may not be real."], "values": {"magnetic order": "ferromagnetic", "net spin moment": 0.24, "spin moment of V": 0.22}, "volume_above_measured_percent": -2.5}, {"method": "r²SCAN", "program": "ABINIT 10.8.3", "values": {"magnetic order": "none", "net spin moment": 0.0, "spin moment of V": 0.0}, "volume_above_measured_percent": -2.4}, {"method": "r²SCAN+D3", "program": "our DFT code", "qualified_as": {"magnetic order": "undecided"}, "notes": ["In our tests, without D3, r²SCAN made most magnetic metals' net moments too large, a few by over half. A weak moment can be several times too large, and even a large one may not be real."], "values": {"magnetic order": "ferromagnetic", "net spin moment": 0.18, "spin moment of V": 0.16}, "volume_above_measured_percent": -4.4, "vCPU_hours": 1.2, "longest_run": "Our DFT code, r²SCAN+D3 single point (9 atoms, 384 k-points, spin-polarised, light settings): 61 s on 4 vCPUs (AMD EPYC)"}, {"method": "r²SCAN+D4", "program": "our DFT code", "qualified_as": {"magnetic order": "undecided"}, "notes": ["In our tests, without D4, r²SCAN made most magnetic metals' net moments too large, a few by over half. A weak moment can be several times too large, and even a large one may not be real."], "values": {"magnetic order": "ferromagnetic", "net spin moment": 0.18, "spin moment of V": 0.17}, "volume_above_measured_percent": -3.6, "vCPU_hours": 1.2, "longest_run": "Our DFT code, r²SCAN+D4 single point (9 atoms, 968 k-points, spin-polarised): 63 s on 4 vCPUs (AMD EPYC)"}, {"method": "r²SCAN+rVV10", "program": "our DFT code", "qualified_as": {"magnetic order": "undecided"}, "notes": ["In our tests, without rVV10, r²SCAN made most magnetic metals' net moments too large, a few by over half. A weak moment can be several times too large, and even a large one may not be real."], "values": {"magnetic order": "ferromagnetic", "net spin moment": 0.19, "spin moment of V": 0.17}, "volume_above_measured_percent": -3.0, "vCPU_hours": 1.4, "longest_run": "Our DFT code, r²SCAN+rVV10 single point (18 atoms, 192 k-points, spin-polarised, light settings): 56 s on 16 vCPUs (Intel Xeon)"}, {"method": "r²SCAN-L", "program": "VASP 6.6.1", "values": {"magnetic order": "none", "net spin moment": 0.0, "spin moment of V": 0.0}, "volume_above_measured_percent": -2.0}, {"method": "SCAN", "program": "VASP 6.6.1", "values": {"magnetic order": "ferromagnetic", "net spin moment": 0.3, "spin moment of V": 0.28}, "volume_above_measured_percent": -2.7}], "hybrid functionals": [{"method": "B3LYP", "program": "our DFT code", "qualified_as": {"magnetic order": "its energy against the other sort of order wasn't established"}, "values": {"magnetic order": "ferromagnetic", "net spin moment": 0.29, "spin moment of V": 0.29}, "volume_above_measured_percent": 0.1, "vCPU_hours": 3.4, "longest_run": "Our DFT code, B3LYP relaxation (9 atoms, 144 k-points, spin-polarised, 4 steps): 3.9 min on 16 vCPUs (AMD EPYC)"}, {"method": "HSE06", "program": "our DFT code", "qualified_as": {"magnetic order": "its energy against the other sort of order wasn't established"}, "values": {"magnetic order": "ferromagnetic", "net spin moment": 0.41, "spin moment of V": 0.42}, "volume_above_measured_percent": -3.4, "vCPU_hours": 3.6, "longest_run": "Our DFT code, HSE06 relaxation (9 atoms, 144 k-points, spin-polarised, 4 steps): 5.1 min on 16 vCPUs (Intel Xeon)"}, {"method": "HSE06+D3", "program": "our DFT code", "qualified_as": {"magnetic order": "its energy against the other sort of order wasn't established"}, "values": {"magnetic order": "ferromagnetic", "net spin moment": 0.38, "spin moment of V": 0.37}, "volume_above_measured_percent": -8.0, "vCPU_hours": 4.0, "longest_run": "Our DFT code, HSE06+D3 single point (9 atoms, 144 k-points, spin-polarised): 4.2 min on 16 vCPUs (Intel Xeon)"}, {"method": "HSEsol", "program": "our DFT code", "qualified_as": {"magnetic order": "its energy against the other sort of order wasn't established"}, "values": {"magnetic order": "ferromagnetic", "net spin moment": 0.37, "spin moment of V": 0.37}, "volume_above_measured_percent": -5.1, "vCPU_hours": 3.6, "longest_run": "Our DFT code, HSEsol single point (9 atoms, 144 k-points, spin-polarised): 3.0 min on 16 vCPUs (AMD EPYC)"}, {"method": "PBE0", "program": "our DFT code", "qualified_as": {"magnetic order": "its energy against the other sort of order wasn't established"}, "values": {"magnetic order": "ferromagnetic", "net spin moment": 0.24, "spin moment of V": 0.25}, "volume_above_measured_percent": -3.8, "vCPU_hours": 3.6, "longest_run": "Our DFT code, PBE0 single point (9 atoms, 144 k-points, spin-polarised): 3.4 min on 16 vCPUs (AMD EPYC)"}, {"method": "r²SCAN0", "program": "our DFT code", "qualified_as": {"magnetic order": "its energy against the other sort of order wasn't established"}, "values": {"magnetic order": "ferromagnetic", "net spin moment": 0.29, "spin moment of V": 0.32}, "volume_above_measured_percent": -4.9, "vCPU_hours": 4.3, "longest_run": "Our DFT code, r²SCAN0 relaxation (9 atoms, 144 k-points, spin-polarised, 4 steps): 7.5 min on 16 vCPUs (Intel Xeon)"}, {"method": "r²SCANh", "program": "our DFT code", "qualified_as": {"magnetic order": "its energy against the other sort of order wasn't established"}, "values": {"magnetic order": "ferromagnetic", "net spin moment": 0.41, "spin moment of V": 0.41}, "volume_above_measured_percent": -3.5, "vCPU_hours": 3.6, "longest_run": "Our DFT code, r²SCANh relaxation (9 atoms, 144 k-points, spin-polarised, 4 steps): 4.5 min on 16 vCPUs (AMD EPYC)"}]}, "without_a_value": [{"methods": ["PBE+U in our DFT code"], "why": "Our set-up doesn't run it: PBE+U's Hubbard U and elements' energies were fitted to oxides, and don't hold in an alloy."}]}